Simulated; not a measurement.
{"molecule": "Ti(NMe2)", "what": "How (dimethylamido)titanium ionises, takes up an electron and breaks into ions, in the gas", "formula": "C2H6NTi", "ligands": {"NMe2": "dimethylamido"}, "about": "Each species is calculated as one molecule in vacuum, in its lowest form found. Molecules are chosen to fill series, and some have never been made.", "series": ["The ions of M(NMe2), in the gas", "The ions of TiX, in the gas", "The ions of TiFₙ(NMe2), in the gas", "The ions of TiClₙ(NMe2), in the gas", "The ions of Ti(NH2)ₙ(NMe2), in the gas", "The ions of Ti(NMe2)ₙ, in the gas", "The ions of Ti(NMe2)(OH)ₙ, in the gas", "Ions by the loss of NMe2 from M(NMe2), in the gas", "Ions by the loss of X from TiX, in the gas", "Ions by the loss of NMe2 from TiFₙ(NMe2), in the gas", "Ions by the loss of NMe2 from TiClₙ(NMe2), in the gas", "Ions by the loss of NMe2 from Ti(NH2)ₙ(NMe2), in the gas", "Ions by the loss of NMe2 from Ti(NMe2)ₙ, in the gas", "Ions by the loss of NMe2 from Ti(NMe2)(OH)ₙ, in the gas"], "method": {"program": "PySCF 2.15.1, with density fitting. Our own code converges most of its orbitals, by direct minimisation, moves the atoms, and does some of its sums in a faster order.", "structures": "Relaxed in ωB97X-D3(BJ) and def2-TZVP (def2-SVP on C and H past 12 atoms), with core potentials beyond Kr, and with diffuse s and p functions for an anion. Differences of its forces gave the harmonic vibrations. Hirshfeld's charges and spins rest on spherical, spin-restricted Hartree–Fock atoms in their ground configurations, with fractional fillings.", "search": "A neutral's shapes, conformers and spins were searched with the learned potential OrbMol-v2, and then with DFT. Each ion was relaxed in its likely spins, first in def2-SVP, from the neutral's structure, from forms that the potential proposed and, with up to 8 atoms, from stretched and bent ones. NMe2⁺ also started with a hydrogen moved on to the radical's N, O or S. An ion is given in the lowest form that any start reached, even if its bonds changed. Other isomers weren't searched for, and may lie lower.", "energies": "Differences of single points on those structures, with all electrons and scalar relativity (X2C), in x2c-TZVPPall with diffuse s, p and d functions (on H, x2c-TZVPall with a diffuse s). Each electronic state is the lowest found in ωB97X-D3(BJ), and the other methods start from it. Open shells are unrestricted, and so is a singlet where that was found to lower it. The main method is ωB97M-V, whose VV10 term is added after convergence, and B2GP-PLYP is a double hybrid. Each species has the spin that is lowest in ωB97M-V, unless all three other functionals put another lower. PBE0, and r²SCAN more so, tend to spread a hole or an extra electron too widely, which makes such ions too stable. An anion counts only if it holds its electron, in ωB97M-V and at its own structure, since the energy of one that doesn't depends on the basis.", "CCSD(T)": "On BHandHLYP's determinant of the same state, in x2c-QZVPPall with diffuse s to f functions (on H, x2c-TZVPPall with diffuse s and p). The empty orbitals are cut to the natural ones with fillings over about 10⁻⁴, and MP2 adds the rest. The valence is correlated, with the outer core of groups 1 to 12 and the filled d shell of groups 13 and 14. It isn't extrapolated to a complete basis.", "shared_terms": "Every method's value includes the same spin–orbit shift, from two-component X2C with Boettger's screening, in a split-valence basis, with 30% exact and 70% non-collinear Slater exchange, whose spin part is scaled where a transition metal's spin would otherwise change. In tests that scaling itself lowered a state by up to 0.14 eV (2% of an ionisation energy), and which states had it isn't recorded. The shift can also miss much of a degenerate level's lowering, which matters most in small radicals of heavy metals. Adiabatic values and thresholds are for 0 K, with the same unscaled zero-point energies. Vertical ones have none. An affinity is positive where the anion lies below the neutral.", "neutrals_whose_search_was_refined_in_PBE0-D3(BJ)_in_dft": ["Ti(NMe2)", "NMe2"]}, "checks_against_measurements": ["On 24 measured vertical ionisation energies of transition metals' compounds (d⁰ and d¹⁰ halides and oxides, metallocenes and two carbonyls), ωB97M-V is off by a mean of 0.22 eV (2.3%), which passes the limit of 5% that was set beforehand, as do its trends. It had no case like this one, so this counts as unchecked.", "On 23 measured adiabatic ionisation energies of transition metals' compounds (small oxides, carbonyls, Cp compounds and three monofluorides), ωB97M-V is off by a mean of 0.22 eV (2.9%), which passes the limit of 5% that was set beforehand, as do its trends. It had no case like this one, so this counts as unchecked.", "On 36 measured adiabatic electron affinities of transition metals' compounds (mostly oxides and carbonyls, with only two halides), ωB97M-V is off by a mean of 0.20 eV (9.8%), which passes the limit of 12% that was set beforehand, as do its trends. It had no case like this one, so this counts as unchecked.", "On 14 measured vertical detachment energies (two thirds of them of metal halides' closed-shell anions), ωB97M-V is off by a mean of 0.13 eV (2.7%), but that is too few to judge. It gave no value for 1 more. Its mean signed error is -2.0%, and its largest is 0.22 eV. Its differences between related molecules are 17% off, and 5 of the 5 that are clearly not zero have the right sign. The other methods' mean errors are PBE0-D3(BJ) 11.1% on 14, r²SCAN-D4 15.0% on 14, B2GP-PLYP-D3(BJ) 5.4% on 14, CCSD(T) 1.2% on 14.", "On 16 measured thresholds of dissociative ionisation (of halomethanes, three hydrides and three carbonyls), ωB97M-V is off by a mean of 0.25 eV (2.1%), which passes the limit of 3% that was set beforehand, as do its trends. It had no case like this one, so this counts as unchecked.", "Vertical affinities and the other thresholds have no check of their own."], "check_of_the_search": "120 of these molecules, of up to 25 atoms, were drawn at random and calculated again from other starts, with twice the search. Of 63 main-group ones, 59 kept their ionisation energies and adiabatic affinity within 0.05 eV (about 0.5% of an ionisation energy), and in 1 a value changed by over 0.2 eV or only one search found the ion. Of 57 with a transition metal, 54 kept their ionisation energies and adiabatic affinity within 0.05 eV (about 0.5% of an ionisation energy), and in none a value changed by over 0.2 eV or only one search found the ion.", "check_in_a_second_code": "Psi4 1.11 repeated ωB97M-V's single points for 56 small molecules drawn at random, from its own first guess and with no search for the electronic state. Of 99 adiabatic ionisation energies and affinities, 88 agree within 0.02 eV (about 0.2% of an ionisation energy, or 1% of an affinity), and 9 differ by over 0.1 eV. In 8 of those Psi4's total energies are the higher, as they would be if it stopped in a higher state. The median difference is 0.3 meV. ", "doubts": ["Some of these results are doubtful; see the notes after them."], "ionisation": {"vertical_ionisation_energy": {"eV": {"ωB97M-V": 5.96, "PBE0-D3(BJ)": 6.09, "r²SCAN-D4": 6.06, "B2GP-PLYP-D3(BJ)": 6.0, "CCSD(T)": 6.1}, "agreement": "They agree on its sign, and span 0.14 eV (2% of ωB97M-V's).", "of_which_eV": {"spin–orbit": 0.0}}, "adiabatic_ionisation_energy": {"eV": {"ωB97M-V": 5.81, "PBE0-D3(BJ)": 5.89, "r²SCAN-D4": 5.86, "B2GP-PLYP-D3(BJ)": 5.89, "CCSD(T)": 5.91}, "agreement": "They agree on its sign, and span 0.10 eV (2% of ωB97M-V's).", "of_which_eV": {"zero-point": 0.01, "spin–orbit": 0.0}}, "the_ion's_relaxation_from_the_neutral's_structure_in_ωB97M-V_eV": -0.17, "the_orbital_that_is_emptied_in_ωB97M-V": {"percent_on": {"Ti 4s": 83, "Ti 3d": 9, "beyond the free atoms' filled and partly filled shells": 7}, "rms_radius_Å": 2.0, "without_that_electron_it_is_a": "triplet"}}, "attachment": {"vertical_electron_affinity": {"eV": {"ωB97M-V": 0.7, "PBE0-D3(BJ)": 0.52, "r²SCAN-D4": 0.45, "B2GP-PLYP-D3(BJ)": 0.61, "CCSD(T)": 0.8}, "agreement": "They agree on its sign, and span 0.35 eV (50% of ωB97M-V's).", "of_which_eV": {"spin–orbit": 0.0}}, "adiabatic_electron_affinity": {"eV": {"ωB97M-V": 0.77, "PBE0-D3(BJ)": 0.57, "r²SCAN-D4": 0.48, "B2GP-PLYP-D3(BJ)": 0.68, "CCSD(T)": 0.87}, "agreement": "They agree on its sign, and span 0.39 eV (51% of ωB97M-V's).", "of_which_eV": {"zero-point": 0.03, "spin–orbit": 0.0}}, "anion's_vertical_detachment_energy": {"eV": {"ωB97M-V": 0.78, "PBE0-D3(BJ)": 0.59, "r²SCAN-D4": 0.51, "B2GP-PLYP-D3(BJ)": 0.7, "CCSD(T)": 0.88}, "agreement": "They agree on its sign, and span 0.37 eV (47% of ωB97M-V's).", "of_which_eV": {"spin–orbit": 0.0}}, "the_ion's_relaxation_from_the_neutral's_structure_in_ωB97M-V_eV": -0.04, "the_extra_electron's_orbital_in_the_relaxed_anion_in_ωB97M-V": {"percent_on": {"Ti 4s": 77, "Ti 3d": 5, "beyond the free atoms' filled and partly filled shells": 17}, "rms_radius_Å": 2.7, "without_that_electron_it_is_a": "quartet"}}, "breaking": {"a_threshold_is": "The least energy that an electron has to bring, for two parts at rest in their lowest forms. An ion can appear later than that, since no barrier or rate of breaking is calculated, and attachment happens only at the molecule's resonances, which aren't calculated either. A negative threshold means that the step gives out energy. To break a bond into neutrals or an ion pair, an electron usually has to excite the molecule first, which can take several eV more than the energy given. Only the breaks that are listed were calculated, and another, such as one within a ligand or the loss of H2 or HX, may need less.", "breaks": [{"parts": [{"species": "Ti", "name": "titanium atom", "spins": {"Ti": "triplet", "Ti⁺": "quartet", "Ti⁻": "quartet"}, "in_ωB97M-V_eV": {"adiabatic ionisation energy": 6.6, "adiabatic electron affinity": 0.06}}, {"species": "NMe2", "name": "dimethylaminyl radical", "spins": {"NMe2": "doublet", "NMe2⁺": "singlet", "NMe2⁻": "singlet"}, "in_ωB97M-V_eV": {"adiabatic ionisation energy, to NMe2⁺ (rearranged)": 5.76, "adiabatic electron affinity": 0.47}, "notes": ["NMe2⁺ has 1 stretched or broken C–H bond (1.97 Å) and 1 new N–H contact at a bonding distance (1.02 Å).", "In the search's def2-SVP, the lowest form with the neutral's bonds is a triplet 3.2 eV higher, which may not be a minimum."]}], "thresholds": [{"bond dissociation energy at 0 K": "Ti(NMe2) → Ti + NMe2", "eV": {"ωB97M-V": 2.68, "PBE0-D3(BJ)": 3.1, "r²SCAN-D4": 3.47, "B2GP-PLYP-D3(BJ)": 2.74, "CCSD(T)": 2.82}, "agreement": "They agree on its sign, and span 0.79 eV (29% of ωB97M-V's).", "of_which_eV": {"zero-point": -0.09, "spin–orbit": 0.0}}, {"dissociative ionisation": "e⁻ + Ti(NMe2) → Ti⁺ + NMe2 + 2 e⁻", "eV": {"ωB97M-V": 9.28, "PBE0-D3(BJ)": 9.52, "r²SCAN-D4": 9.59, "B2GP-PLYP-D3(BJ)": 9.56, "CCSD(T)": 9.9}, "agreement": "They agree on its sign, and span 0.62 eV (7% of ωB97M-V's).", "of_which_eV": {"zero-point": -0.09, "spin–orbit": 0.0}, "dissociation_energy_of_Ti(NMe2)⁺_into_these_in_ωB97M-V_eV": 3.48}, {"dissociative ionisation": "e⁻ + Ti(NMe2) → Ti + NMe2⁺ (rearranged) + 2 e⁻", "eV": {"ωB97M-V": 8.44, "PBE0-D3(BJ)": 8.99, "r²SCAN-D4": 9.46, "B2GP-PLYP-D3(BJ)": 8.47, "CCSD(T)": 8.55}, "agreement": "They agree on its sign, and span 1.02 eV (12% of ωB97M-V's).", "of_which_eV": {"zero-point": 0.06, "spin–orbit": 0.0}, "dissociation_energy_of_Ti(NMe2)⁺_into_these_in_ωB97M-V_eV": 2.63}, {"dissociative attachment": "e⁻ + Ti(NMe2) → Ti⁻ + NMe2", "eV": {"ωB97M-V": 2.63, "PBE0-D3(BJ)": 2.71, "r²SCAN-D4": 2.64, "B2GP-PLYP-D3(BJ)": 2.86, "CCSD(T)": 2.92}, "agreement": "They agree on its sign, and span 0.29 eV (11% of ωB97M-V's).", "of_which_eV": {"zero-point": -0.09, "spin–orbit": 0.0}, "dissociation_energy_of_Ti(NMe2)⁻_into_these_in_ωB97M-V_eV": 3.4}, {"dissociative attachment": "e⁻ + Ti(NMe2) → Ti + NMe2⁻", "eV": {"ωB97M-V": 2.22, "PBE0-D3(BJ)": 2.7, "r²SCAN-D4": 3.07, "B2GP-PLYP-D3(BJ)": 2.28, "CCSD(T)": 2.31}, "agreement": "They agree on its sign, and span 0.85 eV (38% of ωB97M-V's).", "of_which_eV": {"zero-point": -0.17, "spin–orbit": 0.0}, "dissociation_energy_of_Ti(NMe2)⁻_into_these_in_ωB97M-V_eV": 2.99}, {"ion pair": "e⁻ + Ti(NMe2) → Ti⁻ + NMe2⁺ (rearranged) + e⁻", "eV": {"ωB97M-V": 8.38, "PBE0-D3(BJ)": 8.6, "r²SCAN-D4": 8.63, "B2GP-PLYP-D3(BJ)": 8.59, "CCSD(T)": 8.65}, "agreement": "They agree on its sign, and span 0.27 eV (3% of ωB97M-V's).", "of_which_eV": {"zero-point": 0.06, "spin–orbit": 0.0}}]}], "notes": ["In ωB97M-V the lowest dissociative ionisation here is e⁻ + Ti(NMe2) → Ti + NMe2⁺ (rearranged) + 2 e⁻, at 8.44 eV. It's the lowest in the other methods too.", "Of the thresholds given, the lowest whose ion keeps its own bonds is e⁻ + Ti(NMe2) → Ti⁺ + NMe2 + 2 e⁻, at 9.28 eV.", "In ωB97M-V the lowest dissociative attachment here is e⁻ + Ti(NMe2) → Ti + NMe2⁻, at 2.22 eV. Another is lower in r²SCAN-D4."]}, "structures": [{"species": "Ti(NMe2)", "spin": "quartet", "⟨S²⟩_in_ωB97M-V": 3.76, "spins_relaxed": ["doublet", "quartet"], "electronic_energies_of_other_low_spins_over_this_one_eV": {"doublet": {"ωB97M-V": 0.13, "PBE0-D3(BJ)": 0.38, "r²SCAN-D4": 0.42, "B2GP-PLYP-D3(BJ)": 0.33, "note": "This is a mixture of spins (⟨S²⟩ is 1.23 in ωB97M-V), so the pure doublet's gap may differ much."}}, "in_ωB97X-D3(BJ)": {"parts": [{"part": "Ti", "count": 1, "Hirshfeld_charge_e": 0.23, "Hirshfeld_spin": 2.93}, {"part": "NMe2", "count": 1, "distances_Å": {"Ti–N": 1.924}, "Hirshfeld_charge_e": -0.23, "Hirshfeld_spin": 0.07}], "zero_point_energy_eV": 2.208, "atoms_Å": "Ti 0.000 0.000 0.000; C 1.466 2.427 -0.937; N 1.533 1.112 -0.337; C 2.893 0.732 -0.020; H 0.427 2.691 -1.166; H 2.034 2.480 -1.880; H 1.865 3.207 -0.271; H 3.363 1.430 0.691; H 3.532 0.699 -0.916; H 2.916 -0.265 0.436"}}, {"species": "Ti(NMe2)⁺", "spin": "triplet", "⟨S²⟩_in_ωB97M-V": 2.02, "spins_relaxed": ["singlet", "triplet", "quintet"], "electronic_energies_of_other_low_spins_over_this_one_eV": {"singlet": {"ωB97M-V": 0.37, "PBE0-D3(BJ)": 0.41, "r²SCAN-D4": 0.46, "B2GP-PLYP-D3(BJ)": 0.39, "note": "This is a mixture of spins (⟨S²⟩ is 0.99 in ωB97M-V), so the pure singlet's gap may differ much. It's probably about twice as large."}}, "starts_relaxed": {"by the learned potential": 24, "by DFT": 5}, "in_ωB97X-D3(BJ)": {"parts": [{"part": "Ti", "count": 1, "Hirshfeld_charge_e": 0.91, "Hirshfeld_spin": 1.98}, {"part": "NMe2", "count": 1, "distances_Å": {"Ti–N": 1.827}, "Hirshfeld_charge_e": 0.09, "Hirshfeld_spin": 0.02}], "zero_point_energy_eV": 2.222, "atoms_Å": "Ti 0.000 0.000 0.000; C -0.281 2.909 -1.162; N -0.567 1.525 -0.831; C -1.868 1.030 -1.265; H 0.705 3.181 -0.784; H -0.292 3.058 -2.247; H -1.026 3.576 -0.715; H -2.699 1.597 -0.835; H -2.015 -0.026 -0.916; H -1.971 0.993 -2.354"}}, {"species": "Ti(NMe2)⁻", "spin": "triplet", "⟨S²⟩_in_ωB97M-V": 2.01, "spins_relaxed": ["singlet", "triplet", "quintet"], "electronic_energies_of_other_low_spins_over_this_one_eV": {"singlet": {"ωB97M-V": 0.4, "PBE0-D3(BJ)": 0.42, "r²SCAN-D4": 0.52, "B2GP-PLYP-D3(BJ)": 0.47, "note": "This is a mixture of spins (⟨S²⟩ is 1.00 in ωB97M-V), so the pure singlet's gap may differ much. It's probably about twice as large."}}, "starts_relaxed": {"by the learned potential": 30, "by DFT": 6}, "in_ωB97X-D3(BJ)": {"parts": [{"part": "Ti", "count": 1, "Hirshfeld_charge_e": -0.54, "Hirshfeld_spin": 1.96}, {"part": "NMe2", "count": 1, "distances_Å": {"Ti–N": 1.993}, "Hirshfeld_charge_e": -0.46, "Hirshfeld_spin": 0.04}], "zero_point_energy_eV": 2.18, "atoms_Å": "Ti 0.000 0.000 0.000; C 0.084 2.011 2.288; N 0.553 0.758 1.758; C 1.474 0.125 2.663; H -0.444 1.893 3.255; H 0.906 2.732 2.465; H -0.618 2.482 1.588; H 2.370 0.745 2.862; H 1.019 -0.095 3.649; H 1.823 -0.828 2.246"}}], "notes_on_the_results": {"doubts": ["ωB97M-V is 0.62 eV from CCSD(T) for e⁻ + Ti(NMe2) → Ti⁺ + NMe2 + 2 e⁻, so the main value is unsure.", "The doublet of Ti(NMe2) lies too close to its quartet to be sure of its spin.", "In B2GP-PLYP-D3(BJ), Ti(NMe2)⁺ slid away from the electronic state that it started in.", "The methods disagree on the spin of Ti: the quintet is lower in r²SCAN-D4, by up to 0.37 eV. The relaxed Ti is taken as the triplet in every method.", "In r²SCAN-D4, Ti(NMe2)⁺ at the neutral's structure slid away from the electronic state that it started in."]}, "run_times": ["ωB97X-D3(BJ) relaxations of a neutral species, with its vibrations, and its single points in four functionals and with spin–orbit coupling, and its ions at that structure, its Hartree–Fock orbitals and its dipole in small fields, in PySCF, 3 runs (1 to 10 atoms): 88 to 1,834 s each on 4 vCPUs (AMD EPYC).", "CCSD(T) in a quadruple-zeta basis, in PySCF, 6 runs (10 atoms): 525 to 1,164 s each on 8 vCPUs (AMD EPYC, Intel Xeon).", "search over the ions' shapes, conformers and spins, with the learned potential OrbMol-v2, 2 runs (9 to 10 atoms): 34 to 78 s each on 4 vCPUs (AMD EPYC).", "ωB97X-D3(BJ) relaxations of a cation, with its vibrations, and its single points in four functionals and with spin–orbit coupling, in PySCF, 3 runs (1 to 10 atoms): 30 to 1,402 s each on 4 vCPUs (AMD EPYC, Intel Xeon).", "ωB97X-D3(BJ) relaxations of an anion, with its vibrations, and its single points in four functionals and with spin–orbit coupling, in PySCF, 3 runs (1 to 10 atoms): 57 to 1,505 s each on 4 vCPUs (AMD EPYC).", "CCSD(T) in a quadruple-zeta basis, in PySCF, 6 runs (1 to 9 atoms): 13 to 250 s each on 4 vCPUs (AMD EPYC, Intel Xeon)."]}